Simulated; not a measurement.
{"series": "Ti(CH3)Cl3* + Si* → Ti(CH3)Cl2* + SiCl*, on the clean faces of conductors", "what_changes": "the face", "about": "These values are gathered from the members' own records, and the series may have further members that aren't given here. A pair of members is compared in the methods that have both. The methods disagree on it if two put it in opposite orders, each by more than any stated margin, and it's otherwise too close to tell if one is within that margin. Signs are counted likewise. A percentage is null where the mean size is within the margin. Agreement between methods doesn't show that they're right.", "quantities": [{"quantity": "the reaction's energy, in eV", "methods_and_checks": ["Plane-wave PAW DFT. rev-vdW-DF2 made the structures and vibrations, from starts that learned potentials proposed, and r²SCAN+rVV10, optB88-vdW and RPBE are single points on those structures. optB88-vdW is close kin to rev-vdW-DF2, so their agreement shows little, and RPBE has no dispersion, so it binds large fragments too weakly. A star marks what is adsorbed. Each fragment is alone in its cell on a clean face, where a film that grows is crowded and rough. Energies are electronic, with no zero-point energy unless they say so. Against 9 binding energies of H, O and small molecules on Ru, Rh and Ir, derived from measurements, the mean absolute error was 0.33 eV (29% of the mean size) in rev-vdW-DF2, 0.49 (43%) in r²SCAN+rVV10, 0.33 (29%) in optB88-vdW and 0.29 (25%) in RPBE. In rev-vdW-DF2, all of them were too strong. RPBE's error is mostly that of NH₃ and two alkanes, which it binds too weakly or not at all. In rev-vdW-DF2, 7 differences between them of over 0.2 eV (0.61 on average) were 25% off, and 100% had the right sign. So rev-vdW-DF2 missed our pass mark (0.2 eV and 25%, with differences under 50% off and 85% right in sign). Trends between faces are barely tested. No measured case had a halogen, a precursor or a large ligand, or was on Mo or a compound. In all 26 whole reactions that were checked against tabulated enthalpies (of metal halides, carbonyls and RuO₄), all four methods put the way from the gaseous precursor to the film too far uphill, by a mean 1.6 to 1.9 eV a molecule (47% to 57% of the mean size). Their spread doesn't show this error, and how it's shared among the steps is unknown."], "members": [{"member": "C49-TiSi₂(021)", "note": "Ti(CH3)Cl3* is taken as it lands from the gas, with no full bond from its Ti to the slab. A form with one may be much lower, and may be the one in which it lands on another face. Ti(CH3)Cl2* moves an atom of the slab by 1.48 Å, so it doesn't simply lie on the face as that was cut.", "rev-vdW-DF2": -1.29, "r²SCAN+rVV10": -1.39, "optB88-vdW": -1.05, "RPBE": -0.52}, {"member": "C54-TiSi₂(111)", "note": "Si* moves an atom of the slab by 0.77 Å, so it doesn't simply lie on the face as that was cut. ", "rev-vdW-DF2": 0.19, "r²SCAN+rVV10": 0.29, "optB88-vdW": 0.37, "RPBE": 0.48}, {"member": "C54-TiSi₂(131)", "rev-vdW-DF2": 0.14, "r²SCAN+rVV10": -0.04, "optB88-vdW": 0.11, "RPBE": -0.28}, {"member": "Ti₅Si₃(0001)", "note": "Ti(CH3)Cl3* has no spin in r²SCAN+rVV10, which would make the slab a stronger magnet. Its energy includes rev-vdW-DF2's change with spin less the clean slab's, of -0.03 eV. Ti(CH3)Cl3* had the program's warning on its electronic state: unconfirmed state. Si* has no spin in r²SCAN+rVV10, which would make the slab a stronger magnet. Its energy includes rev-vdW-DF2's change with spin less the clean slab's, of -0.01 eV. Si* had the program's warning on its electronic state: unconfirmed state. Ti(CH3)Cl2* has no spin in r²SCAN+rVV10, which would make the slab a stronger magnet. Its energy includes rev-vdW-DF2's change with spin less the clean slab's, of -0.03 eV. Ti(CH3)Cl2* had the program's warning on its electronic state: unconfirmed state. SiCl* has no spin in r²SCAN+rVV10, which would make the slab a stronger magnet. Its energy includes rev-vdW-DF2's change with spin less the clean slab's, of -0.01 eV. SiCl* had the program's warning on its electronic state: unconfirmed state.", "rev-vdW-DF2": -0.44, "r²SCAN+rVV10": -0.38, "optB88-vdW": -0.37, "RPBE": -0.36}], "agreement": {"margin": 0.05, "all methods but RPBE": {"on_each_member's_sign": {"agree": 3, "disagree": 0, "too_close_to_tell": 1}, "on_each_pair's_order": {"agree": 5, "disagree": 0, "too_close_to_tell": 1}}, "all methods": {"on_each_member's_sign": {"agree": 3, "disagree": 1}, "on_each_pair's_order": {"agree": 5, "disagree": 0, "too_close_to_tell": 1}}, "r²SCAN+rVV10 against rev-vdW-DF2": {"on_each_member's_sign": {"agree": 3, "disagree": 0, "too_close_to_tell": 1}, "on_each_pair's_order": {"agree": 5, "disagree": 0, "too_close_to_tell": 1}, "mean_difference": -0.03, "mean_absolute_difference_as_percent_of_the_mean_size": 21.4, "mean_absolute_difference_in_changes_between_members_as_percent_of_their_mean_size": 19.9}, "optB88-vdW against rev-vdW-DF2": {"on_each_member's_sign": {"agree": 4, "disagree": 0}, "on_each_pair's_order": {"agree": 5, "disagree": 0, "too_close_to_tell": 1}, "mean_difference": 0.115, "mean_absolute_difference_as_percent_of_the_mean_size": 25.2, "mean_absolute_difference_in_changes_between_members_as_percent_of_their_mean_size": 18.3}, "RPBE against rev-vdW-DF2": {"on_each_member's_sign": {"agree": 3, "disagree": 1}, "on_each_pair's_order": {"agree": 5, "disagree": 0, "too_close_to_tell": 1}, "mean_difference": 0.18, "mean_absolute_difference_as_percent_of_the_mean_size": 75.7, "mean_absolute_difference_in_changes_between_members_as_percent_of_their_mean_size": 75.3}}}, {"quantity": "the barrier, as the rise from the reactants to the highest of them, the top and the products, in eV", "methods_and_checks": ["Plane-wave PAW DFT. rev-vdW-DF2 made the structures and vibrations, from starts that learned potentials proposed, and r²SCAN+rVV10, optB88-vdW and RPBE are single points on those structures. optB88-vdW is close kin to rev-vdW-DF2, so their agreement shows little, and RPBE has no dispersion, so it binds large fragments too weakly. A star marks what is adsorbed. Each fragment is alone in its cell on a clean face, where a film that grows is crowded and rough. Energies are electronic, with no zero-point energy unless they say so. Against 15 barriers of small molecules on Ru, Rh, Ir and NiAl, derived from measurements (three are those of functionals that match molecular beams, one of them RPBE), the mean absolute error was 0.41 eV (46% of the mean size) in rev-vdW-DF2, 0.50 (55%) in r²SCAN+rVV10, 0.35 (39%) in optB88-vdW and 0.16 (18%) in RPBE. On average rev-vdW-DF2 put the 7 from the gas 0.56 eV (77%) too low, the 5 splittings on the surface 0.29 eV (31%) too low and the 3 recombinations 0.28 eV (22%) too high. In rev-vdW-DF2, 29 differences between them of over 0.2 eV (0.87 on average) were 58% off, and 86% had the right sign. So rev-vdW-DF2 missed our pass mark (0.2 eV and 25%, with differences under 50% off and 85% right in sign). RPBE met it. Trends between faces are barely tested. No measured case had a halogen, a precursor or a large ligand, or was on Mo or a silicide. In all 26 whole reactions that were checked against tabulated enthalpies (of metal halides, carbonyls and RuO₄), all four methods put the way from the gaseous precursor to the film too far uphill, by a mean 1.6 to 1.9 eV a molecule (47% to 57% of the mean size). Their spread doesn't show this error, and how it's shared among the steps is unknown."], "members": [{"member": "C49-TiSi₂(021)", "note": "Ti(CH3)Cl3* is taken as it lands from the gas, with no full bond from its Ti to the slab. A form with one may be much lower, and may be the one in which it lands on another face. Ti(CH3)Cl2* moves an atom of the slab by 1.48 Å, so it doesn't simply lie on the face as that was cut.", "r²SCAN+rVV10": 0.46, "optB88-vdW": 0.57, "RPBE": 0.57}, {"member": "C54-TiSi₂(111)", "note": "Si* moves an atom of the slab by 0.77 Å, so it doesn't simply lie on the face as that was cut. ", "rev-vdW-DF2": 0.54, "r²SCAN+rVV10": 0.54, "optB88-vdW": 0.58, "RPBE": 0.69}, {"member": "C54-TiSi₂(131)", "rev-vdW-DF2": 0.99, "r²SCAN+rVV10": 0.99, "optB88-vdW": 0.93, "RPBE": 0.81}, {"member": "Ti₅Si₃(0001)", "note": "Ti(CH3)Cl3* has no spin in r²SCAN+rVV10, which would make the slab a stronger magnet. Its energy includes rev-vdW-DF2's change with spin less the clean slab's, of -0.03 eV. Ti(CH3)Cl3* had the program's warning on its electronic state: unconfirmed state. Si* has no spin in r²SCAN+rVV10, which would make the slab a stronger magnet. Its energy includes rev-vdW-DF2's change with spin less the clean slab's, of -0.01 eV. Si* had the program's warning on its electronic state: unconfirmed state. Ti(CH3)Cl2* has no spin in r²SCAN+rVV10, which would make the slab a stronger magnet. Its energy includes rev-vdW-DF2's change with spin less the clean slab's, of -0.03 eV. Ti(CH3)Cl2* had the program's warning on its electronic state: unconfirmed state. SiCl* has no spin in r²SCAN+rVV10, which would make the slab a stronger magnet. Its energy includes rev-vdW-DF2's change with spin less the clean slab's, of -0.01 eV. SiCl* had the program's warning on its electronic state: unconfirmed state. The top has no spin in r²SCAN+rVV10, which would make the slab a stronger magnet. Its energy includes rev-vdW-DF2's change with spin less the clean slab's, of -0.02 eV. The top had the program's warning on its electronic state: unconfirmed state. ", "rev-vdW-DF2": 0.81, "r²SCAN+rVV10": 0.98, "optB88-vdW": 0.85, "RPBE": 0.94}]}]}